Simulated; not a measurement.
{"title": "A matched pair for the selective deposition of HfO₂: HfCp₂Me₂, with butanal as the inhibitor, on W(110) and on Si₃N₄", "precursor": "HfCp₂Me₂ [bis(cyclopentadienyl)dimethylhafnium]", "inhibitor": "butanal", "co-reactant": "H₂O [water]", "series": ["Selective deposition: each precursor, after butanal, on two surfaces. The first is bare W(110), and the second is amorphous Si₃N₄ with 4.3 NH₂ and 4.3 NH per nm²", "Selective deposition: HfCp₂Me₂ [bis(cyclopentadienyl)dimethylhafnium], after each inhibitor, on two surfaces. The first is bare W(110), and the second is amorphous Si₃N₄ with 4.3 NH₂ and 4.3 NH per nm²"], "method": "Plane-wave PAW DFT, on periodic slabs. Learned potentials quenched any glass and proposed the poses and paths, and r²SCAN+rVV10 refined the lowest, so it gives the structures, bond lengths and charges. The other functionals' energies are single points on those structures, with hybrids only where the slab has a gap. A lower pose or path may exist, and only a few sorts of first reaction were searched. On a layer those were up to three sorts at what is left of the surface, and one attack on the inhibitor.", "known_errors": "Such calculations failed our test of whether they predict a measured selectivity. A kinetic rule, which we fixed beforehand, turned their energies into a call of growth on one surface, on the other, or with no selectivity. It was right for 22 of 50 published cases (44%), where always saying “no selectivity” is right for 25. Of the 25 selective cases it got 6 and had 3 backwards, and it called 9 of the other 25 selective. Where all the functionals agreed it was right for 19 of 38. On 24 further cases it got 11, as does that same guess. This tests the slabs, the energies and that rule together, and says nothing of any one energy's accuracy. The simpler comparisons of rates that are given here weren't tested themselves, and neither they nor the methods' agreement should be read as a forecast of whether or where a film grows. Each surface is one small, ideal patch, which is taken to stay as it is. A rate is that of the most reactive site that was found, however scarce, so a face with few such sites can seem as reactive as one with many. Steps, grain boundaries, dirt, later reactions, the precursor's decomposition in the gas and the growth of nuclei are left out, so a ratio of first steps' rates isn't a film's selectivity. This method's transition states missed our check against measurements: r²SCAN+rVV10 put 18 of 19, mostly of small molecules on silicon and metals, lower against the gas than experiments do, and was off by 0.38 eV on average (76% of their mean size, or 3.7 decades in a rate at 250 °C), and rev-vdW-DF2 by 0.30 eV (59%). A second check judged r²SCAN+rVV10's mean errors by pass marks that we fixed beforehand. Its measurements are mostly of small molecules, and its desorptions mostly of weakly bound ones, near 200 K. The 55 free-energy barriers to desorption from metals were 22% off, mostly too high, which passes, but is no better than guessing one value for all (rev-vdW-DF2 was 30% off, mostly too low, and misses). Without Au and Ag r²SCAN+rVV10's error is 32%, which would miss. The 31 on bare oxides and graphite were 18% off, which passes (rev-vdW-DF2 was 29% off, and misses). The 20 prefactors of desorption were 1.5 decades off, mostly too high, which only just passes, but is no better than guessing one value for all. The 16 free-energy barriers to a first reaction on metals were 26% off, mostly too low, which misses (rev-vdW-DF2 was 26% off, mostly too low, and misses). The 14 free-energy barriers to a layer's decomposition on metals were 51% off, mostly too high, which misses, and is no better than guessing one value for all (rev-vdW-DF2 was 50% off, and misses). The worst was four times too high, in a perfect layer that left its fragments no free site, and 3 more layers gave no value. The 10 chances that a precursor reacts at a collision were 4.2 decades off, too high in 8, which misses, and is no better than guessing one value for all (rev-vdW-DF2 was 4.0 decades off, too high in 8, and misses). About half of those references are our estimates from the dose that saturates a face, whereas the calculation is for its best site. The 12 chances that H₂ or CH₄ reacts at a collision with a metal were 1.6 decades off, too high in 12, which passes (rev-vdW-DF2 was 1.0 decades off, too high in 10, and passes). The 43 full layers' densities were 27% off, which misses. On metals the outcome was right for 42 of 43 molecules that react on heating, and 18 of 27 that leave whole, which misses. Another 5 of its slowest cases hadn't ended. No rate was checked for a precursor of Mo, Ru or Hf, on a native oxide, or for any precursor on a layer. The Si₃N₄ slab isn't in its lowest form. The values here count from the slab as it was prepared, unless they say otherwise.", "definitions": "Energies are electronic ones, in eV, with no zero-point term. A binding energy, a top and a reaction energy count from the surface and the molecule apart, and are negative where they lie lower. A reaction's top is its highest saddle, or what stands in for one, and its products may lie higher still. Its barrier is that top above the whole molecule's bound state, as it's given. No barrier was searched between that state and the gas or a path's start, so the desorption barrier is taken as the binding's size. A reaction's values are those of the site where its path was followed, and its product may lie lower at another. A table of the fastest reaction's rates takes each method's own fastest at each temperature. But on a layer each reaction's way in from the gas was followed too, and gives the top where it's the harder step. A layer's loss counts from the intact layer, with any co-reactant apart. It's that of one of the better-held molecules, so a weaker one may go sooner, and the last ones later. A method that has no value for it is given r²SCAN+rVV10's in the fates. Those and the uptakes are a freshly dosed layer's, before any co-reactant. A star marks what is bound to the surface, and ·H a molecule or ligand that has taken up a hydrogen.", "rates": {"about": "Rates are by transition-state theory, from each named method's energies on r²SCAN+rVV10's structures, with a value for each temperature. The spread is the range of the methods' logarithms. rev-vdW-DF2 and optB88-vdW are close kin, so their agreement shows little. Gases are ideal, with their translation, rigid rotation, symmetry number and spin. Calculated vibrations are r²SCAN+rVV10's harmonic ones, of the whole molecule and of the surface's light atoms that it engages. A small imaginary one counts as real, and any under 50 cm⁻¹ is raised to that. Estimated vibrations come from a rule of ours, which turns a gas's rigid motions into soft vibrations and is fitted to calculated ones, so their prefactors are only typical ones. On 919 calculated states, most of them outside that fit, it misses the free energy's thermal part by 12% on average (about 13-fold in a rate at 280 °C), and by far more with bulky ligands, so it's shifted to match a like calculated state where there is one. For a bulky precursor that is bonded or reacting on an insulator's layer, that shift instead comes from fits of ours to how tightly its structure is held, made on about 4,000 calculated states. With each face left out in turn, they miss those states' thermal part by 5% on average (about threefold in a rate at 250 °C). They're less sure in the most crowded states, and at a top that is no saddle. On a conductor's layer the same fits are used, and are less sure, since they were made on insulators. They're corrected there by half of their mean miss on the clean face, for that precursor or else for others. Every site is taken to cover 0.2 nm², to match the calculated one, to ignore its neighbours and to trap each molecule that strikes it while it's empty. Desorption follows from that by detailed balance. “At once” marks a constant over kT/h, about 10¹³ s⁻¹, where this theory fails and no spread is given. A reaction's rate is how fast an unreacted site is converted for good, if that were its only reaction. A product can fall back until its by-product leaves, or until a further step uses it up, which is assumed to take a second. Only the time that a site spends unreacted is counted, so a rate can exceed that step's. A layer's group that leaves as a molecule counts as lost only once it's in the gas. An H atom that splits off an arriving molecule on a metal is assumed not to return. The rate includes the wait for a molecule, so it can't exceed the collisions, and methods that all reach that limit may still differ on the barrier. Tunnelling, other conformers and a weakly bound molecule's free gliding are left out, so the spread isn't the whole error. These are single steps on an ideal face, and not rates of growth.", "celsius": [150, 250, 350], "pressures_Pa": {"precursor": 10, "inhibitor": 100, "co-reactant": 100}}, "surfaces": {"W(110)": {"is": "bare W(110)", "work_function_eV": {"r²SCAN+rVV10": 4.99}}, "Si₃N₄": {"is": "amorphous Si₃N₄ with 4.3 NH₂ and 4.3 NH per nm²", "note": "This is one patch of 1.2 nm² of one glass, whose sites differ from each other and from other patches'. Its top has tetrahedra that share an edge, which may be unusually reactive.", "slab's_band_edges_from_the_vacuum_eV": {"r²SCAN+rVV10": {"highest_filled": -4.53, "lowest_empty": -0.76}, "HSE06-D3(BJ)": {"highest_filled": -5.15, "lowest_empty": -0.75}}}}, "precursor_on_the_clean_surfaces": {"Si₃N₄": {"cell": "1.16 nm², 105 atoms before the gas, 1×1 k-points and 510 eV", "whole_molecule": {"held_by": "no bond or hydrogen bond, going by distances", "shortest_distances_Å": {"its C to the face's H": 2.35}, "bader_charge_of_the_bound_molecule_e": 0.0, "binding_energy_eV": {"r²SCAN+rVV10": -0.86, "rev-vdW-DF2": -0.73, "optB88-vdW": -0.98, "HSE06-D3(BJ)": -0.98, "ωB97M-V": -0.98, "spread": "0.25 eV (29%)"}, "vibrations": "calculated", "desorption": {"log10_prefactor_per_second_at_250_C": 17.7, "log10_rate_constant_per_second": {"r²SCAN+rVV10": [8.7, 10.4, 11.6], "rev-vdW-DF2": [10.3, 11.7, 12.7], "optB88-vdW": [7.3, 9.3, 10.6], "HSE06-D3(BJ)": [7.3, 9.3, 10.6], "ωB97M-V": [7.4, 9.4, 10.7], "spread": [3.0, 2.1]}}}, "fastest_reaction_by_r²SCAN+rVV10_at_250_C": {"equation": "N–H* + HfCp₂Me₂ → N–Hf(C₅H₅)₂Me* + CH₄", "sort": "exchange of its Me with the face's N–H", "lengths_at_its_top_Å": {"N–H, parting": 1.29, "Hf–C, parting": 2.62, "H–C, forming": 1.43, "Hf–N, forming": 2.3}, "reaction_energy_with_the_by_product_in_the_gas_eV": {"r²SCAN+rVV10": -1.81, "rev-vdW-DF2": -1.7, "optB88-vdW": -1.92, "HSE06-D3(BJ)": -1.97, "ωB97M-V": -1.87, "spread": "0.27 eV (15%)"}, "desorption_barrier_of_the_by_product_eV": {"r²SCAN+rVV10": 0.2, "rev-vdW-DF2": 0.18, "optB88-vdW": 0.26, "HSE06-D3(BJ)": 0.21, "ωB97M-V": 0.22, "spread": "0.08 eV (40%)"}, "vibrations": "calculated", "log10_prefactor_per_second_at_250_C": 10.8}, "other_reactions": [{"equation": "N–H* + HfCp₂Me₂ → N–Hf(C₅H₅)Me₂* + CpH", "doubts": ["Its top is the highest structure on the lowest way through all that DFT's search calculated, and may be no true saddle."], "r²SCAN+rVV10": {"reaction_energy_with_the_by_product_in_the_gas_eV": 0.52, "the_same_with_the_product_settled_to_a_lower_form_which_the_rates_do_not_use_eV": 0.32}}]}}, "inhibitor_on_the_clean_surfaces": {"W(110)": {"cell": "1.13 nm², 64 atoms before the gas, 3×3 k-points and 540 eV", "whole_molecule": {"held_by": "2 bonds between its O and the face's W and 4 bonds between its C and the face's W", "shortest_distances_Å": {"its O to the face's W": 2.07, "its C to the face's W": 2.24}, "its_most_stretched_bond": "C–O, by 20%", "bader_charge_of_the_bound_molecule_e": -1.05, "binding_energy_eV": {"r²SCAN+rVV10": -2.76, "rev-vdW-DF2": -2.35, "optB88-vdW": -2.26, "spread": "0.50 eV (18%)"}, "vibrations": "calculated", "desorption": {"log10_prefactor_per_second_at_250_C": 18.8, "log10_rate_constant_per_second": {"r²SCAN+rVV10": [-13.9, -7.7, -3.4], "rev-vdW-DF2": [-9.1, -0.2], "optB88-vdW": [-8.0, -2.9, 0.6]}}}, "fastest_reaction_by_r²SCAN+rVV10_at_250_C": {"equation": "butanal → C₄H₇O* + H*, by C–H scission", "doubts": ["Some of these results are doubtful; see the notes after them."], "sort": "scission of one of its C–H bonds", "lengths_at_its_top_Å": {"C–H, parting": 1.56}, "bader_charge_of_the_gas's_atoms_at_its_end_e": -1.64, "vibrations": "calculated", "log10_prefactor_per_second_at_250_C": 13.2, "notes_on_the_results": {"doubts": ["By r²SCAN+rVV10 at 250 °C its H could return within a second, so its rate holds only if that H is carried off.", "Its reaction energy is that of a lower form of the product, to which no way was calculated."]}}}, "Si₃N₄": {"cell": "1.16 nm², 105 atoms before the gas, 1×1 k-points and 540 eV", "whole_molecule": {"held_by": "1 hydrogen bond between its O and the face's H", "shortest_distances_Å": {"its O to the face's H": 2.05}, "bader_charge_of_the_bound_molecule_e": -0.04, "binding_energy_eV": {"r²SCAN+rVV10": -0.71, "rev-vdW-DF2": -0.63, "optB88-vdW": -0.8, "HSE06-D3(BJ)": -0.74, "ωB97M-V": -0.75, "spread": "0.17 eV (24%)"}, "vibrations": "calculated", "desorption": {"log10_prefactor_per_second_at_250_C": 17.0, "log10_rate_constant_per_second": {"r²SCAN+rVV10": [9.8, 11.2, 12.1], "rev-vdW-DF2": [10.9, 12.0, 12.8], "optB88-vdW": [8.8, 10.4, 11.4], "HSE06-D3(BJ)": [9.5, 11.0, 11.9], "ωB97M-V": [9.4, 10.9, 11.8], "spread": [2.1, 1.6, 1.4]}}}, "fastest_reaction_by_r²SCAN+rVV10_at_250_C": {"equation": "butanal → C₄H₈O*, with new covalent bonds", "sort": "a reaction in which the face's Si–N bond parts", "lengths_at_its_top_Å": {"Si–N, parting": 1.89, "O–Si, forming": 2.53, "C–N, forming": 1.55}, "bader_charge_of_the_gas's_atoms_at_its_end_e": -0.49, "vibrations": "calculated", "log10_prefactor_per_second_at_250_C": 11.2}, "other_reactions": [{"equation": "N–H* + butanal → N–(butanal·H)* (one of its paths)", "doubts": ["Some of these results are doubtful; see the notes after them."], "notes_on_the_results": {"doubts": ["At 250 °C its product mostly falls back.", "A neighbouring proton served, and at the path's end its group hasn't got the reacting group's own in return.", "Its reaction energy is that of a lower form of the product, to which no way was calculated."]}}, {"equation": "N–H* + butanal → N–(butanal·H)* (one of its paths)", "doubts": ["Some of these results are doubtful; see the notes after them."], "notes_on_the_results": {"doubts": ["Its reaction energy is that of a lower form of the product, to which no way was calculated."]}}, {"equation": "NH₂* + butanal → N=C₄H₈* + H₂O"}]}}, "inhibitor_layers": {"W(110)": {"form": "a layer of C₄H₇O from butanal, held by O–W and C–W bonds (butanal → C₄H₇O* + ½ H₂)", "height_Å": 5.2, "bonds_to_the_face": {"C–W": {"mean_Å": 2.38}, "O–W": {"for_each_molecule": 1.5, "mean_Å": 2.09}}, "share_of_the_face_hidden_from_above": 0.92, "widest_opening_from_above_Å": 1.2, "widest_opening_with_one_missing_Å": 2.7, "energy_of_adding_the_first_eV": {"r²SCAN+rVV10": -2.32, "rev-vdW-DF2": -2.05, "optB88-vdW": -1.98, "spread": "0.34 eV (15%)"}, "loss_by_H₂O": {"equation": "C₄H₇O* + H₂O → butanal + OH*", "doubts": ["Some of these results are doubtful; see the notes after them."], "reaction_energy_with_the_by_product_in_the_gas_eV": {"r²SCAN+rVV10": 1.0, "optB88-vdW": 0.92}, "vibrations": "calculated", "log10_rate_per_molecule_per_second": {"r²SCAN+rVV10": [-6.5, -5.0], "rev-vdW-DF2": [-7.9, -6.1, -4.9], "optB88-vdW": [-7.7, -4.8]}, "notes_on_the_results": {"doubts": ["A stretch of its way has no located saddle, and a higher one may lie there.", "The layer is crowded, in that its weakest molecule gains 0.4 eV less than a lone one in r²SCAN+rVV10. Any one molecule's loss can relieve that, so a fast loss may only thin the layer."]}}}, "Si₃N₄": {"doubts": ["Some of these results are doubtful; see the notes after them."], "height_Å": 5.4, "bonds_to_the_face": {"C–N": {"mean_Å": 1.43}, "O–Si": {"mean_Å": 1.67}}, "face's_protons_left_in_the_cell": {"N–H": 15}, "energy_of_adding_the_first_eV": {"r²SCAN+rVV10": -1.64, "rev-vdW-DF2": -1.47, "optB88-vdW": -1.55, "HSE06-D3(BJ)": -1.67, "ωB97M-V": -1.63, "spread": "0.20 eV (12%)"}, "notes_on_the_results": {"doubts": ["By r²SCAN+rVV10 this form wouldn't be taken up in 100 s at 100 Pa and then stay for a second, between 100 and 300 °C, so the layer may not form.", "The layer that we call full hides 18% of the face, not counting the face's own groups, and has an opening 9.6 Å wide. One more molecule can be added, and only our criterion on its energy stops the layer there."]}}}, "precursor_on_a_full_layer": {"Si₃N₄": {"note": "These take the layer as given, though r²SCAN+rVV10 doesn't show it to stay at 150 or 250 or 350 °C.", "cell": "1.16 nm², with 118 atoms in the slab and its layer, 1×1 k-points and a cutoff of 540 eV", "not_searched": ["The clean face's reaction N–H* + HfCp₂Me₂ → N–Hf(C₅H₅)Me₂* + CpH wasn't searched here."], "whole_molecule": {"held_by": "no bond or hydrogen bond, going by distances", "shortest_distances_Å": {"its H to the face's H": 1.99}, "height_of_its_Hf_above_the_undisturbed_layer's_highest_heavy_atom_Å": -1.4, "bader_charge_of_the_bound_molecule_e": 0.0, "binding_energy_eV": {"r²SCAN+rVV10": -0.89, "rev-vdW-DF2": -0.77, "optB88-vdW": -1.1, "HSE06-D3(BJ)": -0.99, "ωB97M-V": -1.01, "spread": "0.33 eV (37%)"}, "vibrations": "estimated", "desorption": {"log10_prefactor_per_second_at_250_C": 17.8, "log10_rate_constant_per_second": {"r²SCAN+rVV10": [8.5, 10.3], "rev-vdW-DF2": [10.0, 12.5], "optB88-vdW": [6.1, 8.3, 9.8], "HSE06-D3(BJ)": [7.3, 9.4, 10.7], "ωB97M-V": [7.1, 9.2, 10.6]}}}, "fastest_reaction_by_r²SCAN+rVV10_at_250_C": {"equation": "N–H* + HfCp₂Me₂ → N–Hf(C₅H₅)₂Me* + CH₄", "sort": "exchange of its Me with the face's N–H", "lengths_at_its_top_Å": {"N–H, parting": 1.27, "Hf–C, parting": 2.66, "H–C, forming": 1.41, "Hf–N, forming": 2.34}, "reaction_energy_with_the_by_product_in_the_gas_eV": {"r²SCAN+rVV10": -1.69, "rev-vdW-DF2": -1.59, "optB88-vdW": -1.88, "HSE06-D3(BJ)": -1.84, "ωB97M-V": -1.83, "spread": "0.29 eV (17%)"}, "desorption_barrier_of_the_by_product_eV": {"r²SCAN+rVV10": 0.16, "rev-vdW-DF2": 0.1, "optB88-vdW": 0.2, "HSE06-D3(BJ)": 0.17, "ωB97M-V": 0.23, "spread": "0.13 eV (81%)"}, "vibrations": "calculated and estimated", "log10_prefactor_per_second_at_250_C": 10.9}}}, "precursor_on_a_layer_with_one_molecule_missing": {"Si₃N₄": "The cell holds one molecule, so this is the clean surface."}, "run_times": {"about": "Measured hours of all the calculations that this pair draws on, most of which other records share. A card is a GPU.", "programs": ["dft", "dft", "PET-MAD-S 1.6.0", "simple-dftd3 1.7"], "r²SCAN+rVV10": {"core_hours": 1459.94, "card_hours": 0.45}, "rev-vdW-DF2": {"core_hours": 166.35}, "optB88-vdW": {"core_hours": 190.06}, "HSE06-D3(BJ)": {"core_hours": 10.81, "card_hours": 0.17}, "ωB97M-V": {"core_hours": 29.23, "card_hours": 0.32}, "searches, and other runs": {"core_hours": 533.55, "card_hours": 0.29}}}